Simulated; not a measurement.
{"formula": "P4S10", "space_group": "P-1", "property": "refractive index and optical absorption", "method": {"name": "r²SCAN+rVV10 by independent particles, moved to HSE06's gap, without excitons, local fields, phonons or spin–orbit coupling", "program": "dft", "known_error": "In our tests on three crystals of molecules or rare-gas atoms the refractive index was 6 to 9% too high, partly because their relaxed cells are denser than the measured ones."}, "notes": ["The onsets rest on HSE06's gap, which is too narrow in such crystals, and leave out excitons, which lower a real edge and so take back much of that error, or reverse it. In our two tests, that gap lay 0.3 and 0.4 eV above the measured edge of absorption.", "Coordinates of k are in the reciprocal axes of the conventional cell.", "The remaining notes are on the crystal's structure and ground state.", "In a crystal of molecules, the gap in r²SCAN+rVV10 was typically 35 to 45% narrower than by G₀W₀ in our tests."], "caution": "The crystal's structure or ground state is in some doubt; see the notes after the results.", "values": {"refractive_index_at_long_wavelengths": 2.32, "electronic_permittivity": 5.36, "refractive_index_at_589_nm": 2.44, "refractive_index_at_589_nm_by_polarisation": {"nearly perpendicular to the bc plane": 2.43, "at 32° from c": 2.44, "at 34° from b": 2.46}, "birefringence_at_long_wavelengths": 0.018, "birefringence_at_589_nm": 0.025, "abbe_number": 13, "onset_of_direct_absorption_at_1_per_μm_eV": 3.48, "onset_above_band_gap_eV": 0.13, "onset_of_direct_absorption_at_10_per_μm_eV": 3.69, "direct_absorption_at_589_nm_per_μm": 0, "efficiency_of_an_ideal_solar_cell_0.5_μm_thick_by_direct_absorption_percent": 1.4}, "structure": {"cell": {"a": 9.063, "b": 9.178, "c": 9.208, "alpha": 92.58, "beta": 101.38, "gamma": 109.86}, "sites": [["P", "2i", 0.0935, 0.3396, 0.2852], ["P", "2i", 0.1821, 0.8464, 0.0403], ["P", "2i", 0.256, 0.5835, 0.8134], ["P", "2i", 0.2691, 0.9386, 0.7013], ["S", "2i", 0.009, 0.4865, 0.7122], ["S", "2i", 0.0222, 0.8403, 0.5969], ["S", "2i", 0.0642, 0.2506, 0.0626], ["S", "2i", 0.208, 0.9288, 0.2425], ["S", "2i", 0.2868, 0.6739, 0.0365], ["S", "2i", 0.2955, 0.0279, 0.9232], ["S", "2i", 0.3189, 0.4298, 0.3747], ["S", "2i", 0.3442, 0.4219, 0.8073], ["S", "2i", 0.3736, 0.1069, 0.5987], ["S", "2i", 0.3728, 0.7651, 0.6975]], "relaxed_in": "r²SCAN+rVV10", "starting_structure": "a calculated one from the Materials Project"}, "ground_state": {"method": "r²SCAN+rVV10", "program": "dft", "energy_above_hull_meV_per_atom": 0, "magnetic_order": "none"}, "notes_on_the_results": {"notes": ["Every transition is moved up by 0.70 eV, which makes the least direct gap 3.38 eV, as in HSE06. The band gap in HSE06 is 3.35 eV, and without phonons nothing is absorbed between the two.", "The transition across r²SCAN+rVV10's least direct gap, at a point near k = (0.15, −0.58, 0.41), is weak: its Kane energy 2|p|²/m is 0.04 eV, as a mean over polarisations. The first transition at that point whose mean Kane energy is 1 eV or more lies 1.01 eV higher.", "Some polarisation reaches 1 per μm at 3.44 eV, and at 3.54 eV all of them do, a spread of 0.10 eV.", "Up to 10 eV, the mean ε₂, smoothed, has 5 peaks, of which the lowest in energy and the most prominent are 7.2 at 4.7 eV, 8.1 at 5.4 eV, 7.5 at 6.7 eV and 5.8 at 8.3 eV.", "The remaining notes are on the crystal's structure and ground state.", "Learned potentials relaxed some other structures of this formula and put them higher, and DFT didn't calculate them, so one may still be lower."]}, "run_times": {"this_property": ["HSE06 single point with band energies (28 atoms, 18 k-points, bands at 5 k-points): 2.4 min on 32 vCPUs (AMD EPYC).", "r²SCAN+rVV10 single point with independent-particle optics, 2 runs (28 atoms, 3×3×3 k-mesh): 23 s (1 k-point for the optics, 56 empty bands) and 4.8 min (127 empty bands) on 16 vCPUs.", "Together these used 2.7 vCPU-hours."]}}